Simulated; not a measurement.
{"formula": "Tl2TiCl2F4", "space_group": "C2/m", "property": "refractive index and optical absorption", "method": {"name": "r²SCAN by independent particles, moved to HSE06's gap, without excitons, local fields, phonons or spin–orbit coupling", "program": "dft", "known_error": "In our tests on 54 crystals with direct gaps over 1.2 eV, it missed the refractive index measured below the gap by 3% on average, while Abbe numbers were about a quarter too high, and absorption near the edge was often only half the measured."}, "notes": ["If p, d or f levels of Tl form a band edge, spin–orbit coupling mixes them, which can brighten a weak or forbidden transition, though not one that parity forbids, and can shrink the spread between polarisations.", "The onsets share the error of HSE06's gap. We have no test on such crystals, and in our tests on other compounds of early transition metals HSE06 was usually wider than the measured gap, mostly an edge of absorption, by 0.4 to 1.0 eV.", "In our tests on five halides of Tl or Pb, HSE06's gap with the coupling was 0.4 to 1.0 eV narrower than the measured one.", "Coordinates of k are in the reciprocal axes of the conventional cell.", "The remaining notes are on the crystal's structure and ground state.", "The gap of a halide in r²SCAN is typically 25 to 35% too narrow, by our tests."], "structure": {"cell": {"a": 11.573, "b": 6.155, "c": 5.175, "beta": 94.12}, "sites": [["Tl", "4i", 0.3567, 0, 0.3372], ["Ti", "2a", 0, 0, 0], ["Cl", "4i", 0.1865, 0, 0.8182], ["F", "8j", 0.0519, 0.2158, 0.2291]], "relaxed_in": "r²SCAN", "starting_structure": "a calculated one from the Alexandria database"}, "values": {"refractive_index_at_long_wavelengths": 1.9, "electronic_permittivity": 3.62, "refractive_index_at_589_nm": 1.96, "refractive_index_at_589_nm_by_polarisation": {"at 25° from c": 1.9, "along b": 1.95, "at 21° from a": 2.02}, "birefringence_at_long_wavelengths": 0.091, "birefringence_at_589_nm": 0.118, "abbe_number": 22, "onset_of_direct_absorption_at_1_per_μm_eV": 3.85, "onset_above_band_gap_eV": 0.08, "onset_of_direct_absorption_at_10_per_μm_eV": 4.03, "direct_absorption_at_589_nm_per_μm": 0, "efficiency_of_an_ideal_solar_cell_0.5_μm_thick_by_direct_absorption_percent": 0.2}, "ground_state": {"method": "r²SCAN", "program": "dft", "energy_above_hull_meV_per_atom": 29, "magnetic_order": "none"}, "notes_on_the_results": {"notes": ["Every transition is moved up by 0.89 eV, which makes the least direct gap 3.84 eV, as in HSE06. The band gap in HSE06 is 3.77 eV, and without phonons nothing is absorbed between the two.", "The transition across r²SCAN's least direct gap, at the zone-boundary point k = (0.5, 0.5, −0.5), is weak: its Kane energy 2|p|²/m is 0.15 eV, as a mean over polarisations. The first transition at that point whose mean Kane energy is 1 eV or more lies 2.31 eV higher.", "Some polarisation reaches 1 per μm at 3.84 eV, and at 3.96 eV all of them do, a spread of 0.12 eV. The first polarisation lies along b and the last at 35° from c, 90° apart.", "Up to 11 eV, the mean ε₂, smoothed by 0.1 eV, has peaks of 1.4 at 4.2 eV, 2.0 at 5.6 eV, 7.7 at 6.7 eV and 4.8 at 8.0 eV."]}, "run_times": {"this_property": ["HSE06 single point with band energies (9 atoms, 48 k-points, bands at 5 k-points): 9 s on 16 vCPUs (Intel Xeon).", "r²SCAN single point with independent-particle optics (9 atoms, 90 k-points, 81 bands, k·p interpolation between the k-points): 1.7 min on 4 vCPUs (Intel Xeon).", "r²SCAN single point with independent-particle optics (9 atoms, 90 k-points, 1 k-point for the optics, 22 empty bands): 19 s on 4 vCPUs (Intel Xeon).", "Together these used 11 vCPU-minutes."]}}